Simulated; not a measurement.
{"formula": "Sc3Au2Ga3", "space_group": "P-62m", "property": "Bader charges", "method": {"name": "r²SCAN, with Bader's analysis of the density", "program": "our DFT code", "known_error": "In our tests on over 100 crystals, our DFT code's and VASP's mean charges of an element differed by 0.01 e in the median, and by about 0.3 e at most, in perchlorates, where our DFT code's match a calculation with all the electrons."}, "notes": ["A Bader charge is not an oxidation state: in a salt it's usually smaller, and in an alloy it also counts how the atoms share the space.", "Our own script averages the atoms' charges, and gives any maximum of the density on a bond between two like atoms of a non-metal or metalloid to those atoms.", "Electrons between the atoms, as in an electride, count as an atom's unless the density has a maximum there.", "The values leave out spin–orbit coupling."], "structure": {"cell": {"a": 7.135, "c": 3.437}, "sites": [["Sc", "3f", 0.3911, 0, 0], ["Au", "2d", "1/3", "2/3", 0.5], ["Ga", "3g", 0.7682, 0, 0.5]], "relaxed_in": "r²SCAN", "starting_structure": "a calculated one from the Alexandria database"}, "values": {"mean_charges_e": {"Sc": 1.6, "Au": -1.63, "Ga": -0.51}, "mean_basin_volumes_Å3": {"Sc": 11.2, "Au": 26.0, "Ga": 22.0}}, "ground_state": {"method": "r²SCAN", "program": "our DFT code", "energy_above_hull_meV_per_atom": 90, "magnetic_order": "none"}, "run_times": {"this_property": ["Our DFT code, r²SCAN single point with Bader charges (8 atoms, 686 k-points): 30 s on 4 vCPUs (Intel Xeon)."]}}